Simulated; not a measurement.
{"formula": "Y4TlIn3", "space_group": "P4/mmm", "property": "relaxed structure and formation energy", "method": {"name": "r²SCAN", "program": "our DFT code", "known_error": "On alloys and other crystals with few anions or none in our tests, it missed measured formation enthalpies by 0.05 eV per atom and volumes by 1.5% on average. Its competing phases and elements may have used any of our builds. Put on one zero, their energies agreed within 0.13 meV per atom in nine of ten, but about one magnetic run in fifty ended in another state."}, "notes": ["A learned potential took the relaxation's first steps, and DFT finished it. No distortion of lower symmetry was looked for, except any that an order of spins or orbitals brings, so the crystal may be unstable against one.", "The values with spin–orbit coupling rest on a further run, with no atom moved. All the others leave it out. In our tests on six compounds, our DFT code and VASP differed by 0.01 eV per atom on average in the coupling's effect on the formation energy.", "The hull is built from a list of measured and predicted phases of these elements, in the same method. Most of those were relaxed by a learned potential and then loosely by DFT, which in a few left the potential's cell as it was.", "In our tests the cohesive energies of 22 transition metals missed by 0.4 eV per atom on average, and a compound carries its elements' errors in proportion.", "Without spin–orbit coupling, which lowers free atoms of Tl, Pb, Bi and Po, the cohesive energy is too high.", "The states at the Fermi level are averaged over about 0.1 eV.", "A label such as Y1 counts that element's sites, in the structure's order.", "The formation energy is relative to hcp Y (ferromagnetic in r²SCAN, unlike the real metal; the moments lower that metal by about 40 meV per Y atom), hcp Tl and tetragonal In.", "Our list of phases has no other structure of this formula, so none was compared."], "values": {"formation_energy_eV_per_atom": -0.566, "energy_above_hull_meV_per_atom": 25, "cohesive_energy_eV_per_atom": 3.79, "band_gap_eV": 0.0, "states_at_fermi_level_per_eV_per_atom": 0.54, "unenhanced_sommerfeld_coefficient_mJ_per_K2_per_mol_of_atoms": 1.27, "density_g_per_cm3": 7.05, "volume_Å3_per_atom": 26.64, "magnetic_order": "none", "formation_energy_with_spin_orbit_eV_per_atom": -0.583, "band_gap_with_spin_orbit_eV": 0.0, "states_at_fermi_level_with_spin_orbit_per_eV_per_atom": 0.54, "dimensions_of_bonding": 3, "is_polar": false, "nearest_neighbours_Å": {"Y–In": 3.25, "Y–Tl": 3.27}, "neighbours": {"Y1": "4 In at 3.26 Å, 4 Tl at 3.27 Å and 6 Y (4 at 3.74, 1 at 3.81 and 1 at 3.86 Å)", "Y2": "8 In (4 at 3.25 and 4 at 3.26 Å) and 6 Y (4 at 3.74, 1 at 3.79 and 1 at 3.81 Å)", "Tl": "8 Y at 3.27 Å and 4 Tl at 3.74 Å", "In1": "8 Y at 3.25 Å and 6 In (4 at 3.74 and 2 at 3.80 Å)", "In2": "8 Y at 3.26 Å and 5 In (4 at 3.74 and 1 at 3.80 Å)"}, "shortest_distances_of_other_pairs_Å": {"Tl–In": 3.83}, "lowest_mixture_of_other_formulas": [{"formula": "Y11Tl4In6", "space_group": "I4/mmm", "share_of_atoms": 0.656, "formation_energy_eV_per_atom": -0.576, "structure_is_by_analogy": true}, {"formula": "YIn", "space_group": "Cmcm", "share_of_atoms": 0.219, "formation_energy_eV_per_atom": -0.621, "structure_is_by_analogy": true}, {"formula": "Y3In5", "space_group": "Pnma", "share_of_atoms": 0.125, "formation_energy_eV_per_atom": -0.621, "structure_is_from": "the Materials Project"}], "energy_above_that_mixture_meV_per_atom": 25}, "structure": {"cell": {"a": 3.736, "c": 15.271}, "sites": [["Y", "2g", 0, 0, 0.1265], ["Y", "2g", 0, 0, 0.3759], ["Tl", "1c", 0.5, 0.5, 0], ["In", "1d", 0.5, 0.5, 0.5], ["In", "2h", 0.5, 0.5, 0.251]], "relaxed_in": "r²SCAN", "before_relaxation": {"source": "a calculated one from the Alexandria database", "space_group": "P4/mmm", "cell": {"a": 3.766, "c": 15.176}, "sites": [["Y", "2g", 0, 0, 0.1278], ["Y", "2g", 0, 0, 0.3765], ["Tl", "1c", 0.5, 0.5, 0], ["In", "1d", 0.5, 0.5, 0.5], ["In", "2h", 0.5, 0.5, 0.2521]]}}, "notes_on_the_results": {"notes": ["The YIn in the mixture lies 17 meV per atom below a measured form, which is in space group Pm-3m (COD 1539397).", "The relaxed crystal is itself among the listed phases, one from Alexandria.", "No lower state came from starting with parallel or opposed spins."]}, "run_times": {"relaxation_and_ground_state": ["The learned potential PET-MAD, first guess at the structure, which DFT may not use (8 atoms): 8 s on 4 vCPUs (AMD EPYC).", "Our DFT code, r²SCAN single point, 12 runs: from 10 s (8 atoms, 196 k-points, light settings) to 48 s (8 atoms, 196 k-points, spin-polarised, light settings) on 4 vCPUs (Intel Xeon), summing to 4.9 min.", "Our DFT code, r²SCAN relaxation (8 atoms, 196 k-points, 5 steps): 20 s on 4 vCPUs (Intel Xeon).", "Our DFT code, r²SCAN single point with band energies (8 atoms, 256 k-points, bands at 123 k-points): 8 s on 16 vCPUs (Intel Xeon).", "Our DFT code, r²SCAN single point with density of states (8 atoms, 98 k-points, 784-point k-mesh for the density of states): 20 s on 4 vCPUs (Intel Xeon).", "Our DFT code, r²SCAN+SOC single point with density of states (8 atoms, 98 k-points, 784-point k-mesh for the density of states): 19 s on 16 vCPUs (Intel Xeon).", "Together these used 30 vCPU-minutes."]}}